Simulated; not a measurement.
{"material": "amorphous Ti₆₄B₃₀W₆", "family": "amorphous metals", "design": {"base": "Ti", "second": "W", "second_percent": 6, "third": "B", "third_percent": 30, "fourth": null, "fourth_percent": 0}, "nominal_atomic_percent": {"B": 30.0, "Ti": 64.0, "W": 6.0}, "method": "One cell of this glass, which learned potentials quenched from the melt and DFT then relaxed. One cell's values scatter about the glass's. So fast a quench leaves more disorder than a real glass has, and the composition may really crystallise or unmix. VASP then calculated the cells in r²SCAN at one k-point, without spin. A cell counts as relaxed if no force is over 0.15 eV/Å. For the moduli, our DFT code relaxed the atoms of this cell further, to a tolerance of 0.01 eV/Å, in r²SCAN at one k-point, at VASP's volume and with spin treated as in VASP. No atom moved by more than 0.04 Å. Our DFT code then relaxed the atoms again under each of six strains, at ±1%. A cell gives no moduli if an atom then moves by over 0.15 Å. One k-point is coarse for a metal, so a finer mesh could move the moduli either way. The moduli are Voigt's averages, an upper bound. Neighbours are counted within the mean of their solid-angle shells (but within 0.4 Å of the sum of their covalent radii for a pair of B or P with B, Si, P or Ge), and their means are over the atoms. The mean bond length averages each kind of bond's median. The formation energy is from the elements' crystals and molecules, whose runs had their own cutoff and k-meshes, with no correction.", "check_against_measurements": {"summary": "Against measurements on amorphous metals, this method's mean error, and its root-mean-square error in a change, were: density 3% high and 9% (31 cases); Young's modulus 9% low and 17% (58 cases, and 2 with no value). Over amorphous materials of all sorts, they were 1% high and 2% for 50 bond lengths, and 1% high and 13% for 53 coordination numbers. No formation energy or thermal conductivity was compared. Magnetisations were compared almost only for alloys rich in Fe, Co and Ni. The spins start parallel, so a dilute alloy can keep a moment here and really be no ferromagnet, as Co₄₅Y₅₅ did, with 0.12 T. Moduli for which DFT relaxed the atoms under strain, as here, weren't compared with measurements. In those that were, a learned potential proposed how the atoms shift, which relaxes them less fully, and so gives stiffer values. So this record's method is probably further below measured moduli, on average, than that comparison shows.", "properties": {"density": {"bar": "missed, with an error in a change of 9%, against a bar of 5.5% and 80% for predicting no change", "least_change_taken_as_resolved": "10%"}, "Young's modulus": {"bar": "unchecked", "least_change_taken_as_resolved": "22%"}}}, "atoms_in_the_cell": {"B": 30, "Ti": 64, "W": 6}, "density_g_per_cm3": 5.526, "youngs_modulus_gpa": 151.316, "mean_coordination": 11.68, "mean_bond_length_angstrom": 2.671, "formation_energy_ev_per_atom": -0.261, "bulk_modulus_gpa": 146.593, "shear_modulus_gpa": 56.973, "failures": [], "structure_from_the_learned_potential": {"cubic_cell_side_angstrom": 11.087, "positions_angstrom": {"B": [[6.016, 7.977, 9.94], [3.708, 2.915, 9.383], [10.717, 3.839, 4.264], [8.11, 6.975, 6.129], [2.126, 7.93, 9.477], [7.917, 1.044, 5.434], [1.528, 7.716, 5.074], [4.633, 4.024, 6.307], [9.844, 8.619, 0.55], [0.575, 7.995, 3.403], [5.434, 8.36, 3.794], [10.12, 9.004, 3.378], [4.348, 3.309, 1.7], [9.465, 6.322, 9.336], [4.322, 11.07, 6.676], [3.17, 2.588, 2.811], [1.335, 9.051, 6.334], [5.176, 4.763, 1.532], [9.733, 3.797, 5.652], [10.074, 4.582, 2.628], [1.987, 6.225, 9.692], [5.908, 0.554, 10.993], [9.683, 5.636, 10.987], [4.446, 6.285, 1.443], [6.467, 9.579, 3.012], [7.67, 8.663, 6.317], [1.15, 7.162, 1.883], [0.479, 3.04, 10.903], [4.911, 5.58, 7.085], [6.251, 10.449, 1.34]], "Ti": [[9.38, 5.466, 7.232], [5.867, 5.887, 10.712], [2.787, 11.059, 0.165], [10.811, 10.595, 7.272], [2.899, 7.537, 0.425], [2.579, 2.557, 0.505], [0.753, 5.144, 0.843], [5.625, 5.999, 3.425], [3.105, 7.657, 3.188], [5.991, 8.071, 1.417], [0.649, 9.404, 1.551], [8.66, 2.763, 3.86], [10.539, 1.529, 5.189], [5.707, 7.422, 5.919], [3.51, 9.128, 5.523], [5.568, 3.853, 8.418], [6.766, 0.738, 3.415], [3.926, 0.82, 4.541], [2.999, 9.672, 8.183], [8.113, 10.864, 7.439], [0.439, 2.909, 7.152], [7.047, 6.733, 8.273], [3.009, 4.932, 2.514], [9.572, 10.329, 10.241], [4.665, 0.818, 9.009], [1.933, 0.655, 2.65], [0.918, 9.871, 9.673], [0.873, 10.007, 4.412], [4.929, 3.311, 4.064], [6.016, 1.71, 6.335], [9.322, 8.34, 8.121], [2.133, 3.24, 4.769], [7.948, 1.055, 0.883], [8.5, 2.617, 7.036], [4.11, 7.061, 8.652], [6.755, 4.827, 5.9], [6.822, 3.276, 2.118], [2.753, 4.622, 7.961], [7.334, 1.579, 9.336], [1.694, 1.79, 9.157], [0.804, 5.754, 3.681], [10.112, 0.444, 2.735], [8.13, 4.392, 9.72], [8.995, 10.272, 4.911], [7.168, 9.894, 10.257], [7.737, 7.915, 3.937], [1.922, 0.369, 6.446], [4.615, 9.611, 10.69], [0.534, 5.221, 6.0], [8.944, 5.507, 4.353], [7.86, 5.448, 1.576], [5.737, 9.41, 7.907], [5.599, 2.97, 10.898], [1.07, 7.266, 7.706], [0.088, 4.676, 9.32], [6.097, 10.111, 5.27], [3.49, 4.81, 10.744], [0.227, 0.914, 0.42], [0.539, 2.926, 2.416], [10.268, 7.777, 5.412], [3.511, 2.245, 6.992], [3.331, 5.826, 5.367], [9.941, 7.011, 2.13], [10.035, 1.963, 9.26]], "W": [[8.462, 9.634, 1.81], [4.207, 9.959, 2.628], [9.584, 3.385, 0.667], [0.124, 7.377, 10.575], [8.205, 7.38, 10.808], [4.773, 1.176, 1.726]]}}, "structure_relaxed_by_dft": {"cubic_cell_side_angstrom": 11.05, "positions_angstrom": {"B": [[6.024, 7.898, 9.982], [3.585, 2.899, 9.255], [10.725, 3.811, 4.276], [8.079, 6.984, 6.194], [2.153, 8.072, 9.542], [7.878, 1.16, 5.398], [1.486, 7.765, 5.038], [4.717, 4.093, 6.187], [9.631, 8.79, 10.956], [0.529, 8.002, 3.384], [5.467, 8.309, 3.835], [10.023, 8.955, 3.342], [4.28, 3.232, 1.643], [9.382, 6.197, 9.426], [4.303, 0.02, 6.647], [3.187, 2.479, 2.786], [1.334, 9.103, 6.292], [5.126, 4.668, 1.684], [9.755, 3.789, 5.663], [10.081, 4.521, 2.66], [2.068, 6.303, 9.565], [5.989, 0.541, 10.926], [9.633, 5.528, 0.021], [4.429, 6.201, 1.574], [6.579, 9.562, 3.045], [7.752, 8.697, 6.327], [1.085, 7.174, 1.867], [0.631, 3.019, 10.863], [4.961, 5.616, 7.086], [6.307, 10.376, 1.331]], "Ti": [[9.429, 5.427, 7.304], [5.752, 5.791, 10.793], [2.521, 10.292, 0.055], [10.744, 10.598, 7.154], [2.976, 7.378, 0.47], [2.666, 2.208, 0.443], [0.697, 5.097, 0.96], [5.58, 5.954, 3.559], [3.057, 7.667, 3.15], [6.001, 7.985, 1.498], [0.357, 9.319, 1.474], [8.569, 2.868, 3.724], [10.427, 1.547, 5.171], [5.689, 7.5, 6.013], [3.462, 9.154, 5.444], [5.574, 3.901, 8.366], [6.687, 0.78, 3.351], [3.914, 0.816, 4.492], [2.961, 9.697, 8.139], [8.098, 10.901, 7.318], [0.432, 3.005, 7.108], [7.023, 6.62, 8.317], [2.983, 4.843, 2.587], [9.489, 10.866, 10.104], [4.559, 0.791, 9.01], [2.021, 0.465, 2.56], [0.546, 9.723, 9.49], [0.777, 10.025, 4.377], [5.101, 3.254, 3.918], [5.971, 1.685, 6.421], [9.293, 8.361, 8.417], [2.203, 3.221, 4.755], [7.955, 1.043, 0.917], [8.388, 2.733, 7.029], [4.145, 7.147, 8.655], [6.825, 4.933, 5.916], [6.77, 3.144, 1.676], [2.835, 4.777, 7.888], [7.299, 1.563, 9.361], [1.648, 1.641, 9.04], [0.786, 5.76, 3.69], [10.076, 0.569, 2.668], [8.025, 4.318, 9.887], [8.825, 10.319, 4.668], [7.318, 9.757, 10.282], [7.715, 7.837, 3.966], [1.926, 0.413, 6.366], [4.696, 9.616, 10.694], [0.563, 5.332, 5.938], [9.099, 5.554, 4.471], [7.889, 5.315, 1.807], [5.79, 9.439, 7.945], [5.357, 2.88, 10.698], [1.184, 7.315, 7.644], [0.131, 4.722, 9.34], [6.1, 10.108, 5.264], [3.194, 4.657, 10.765], [0.399, 0.879, 0.432], [0.671, 2.895, 2.44], [10.187, 7.86, 5.473], [3.476, 2.328, 6.969], [3.305, 5.904, 5.404], [9.844, 7.006, 2.067], [10.006, 2.128, 9.116]], "W": [[8.496, 9.586, 1.733], [4.314, 9.874, 2.649], [9.648, 3.262, 0.719], [0.181, 7.216, 10.591], [8.095, 7.167, 10.897], [4.751, 1.099, 1.645]]}}, "run_times": ["tight r²SCAN relaxation in our DFT code, 6 runs (100 atoms): 23 to 99 s each on 16 vCPUs (AMD EPYC, Intel Xeon).", "r²SCAN relaxations in our DFT code at a strain of each sign, 25 runs (100 atoms): 38 to 122 s each on 16 vCPUs (AMD EPYC, Intel Xeon)."]}